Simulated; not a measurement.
{"formula": "UVN2", "space_group": "Pnma", "property": "plasma frequency and Fermi velocity", "method": {"name": "r²SCAN", "program": "The DFT code and BoltzTraP2 26.3.1", "known_error": "In our tests on 28 metals, its plasma frequencies missed the measured ones by 13% in the median and were mostly too high, most of all in the magnets Fe and FeSn, at 1.7 and 2.6 times the measured."}, "notes": ["BoltzTraP2 interpolated the bands from 2233 irreducible k-points. The sums over the Fermi surface are at 300 K, without spin–orbit coupling. The plasma frequency is Drude's, unscreened. All electrons are taken to have one mean free path λ, which isn't calculated. Correlations that make electrons heavier are left out.", "In reality an actinide's 5f bands are much changed by spin–orbit coupling and by correlation, which are left out, so these figures are only a rough guide wherever those bands reach the Fermi level.", "These are the figures of the magnetic order that is given, and can change much with that order.", "The remaining notes are on the crystal's structure and ground state.", "A partly filled 5f shell has several states in r²SCAN, and a calculation can end in one that is up to 0.1 eV per atom above the lowest, with another gap and another ranking of the magnetic orders. In our tests, r²SCAN's volumes for metals with moments on uranium ran from 4% too small to 7% too large. In our tests against measurement, r²SCAN bound U₂N₃ too strongly, by 0.12 to 0.15 eV per atom, though it had UN's formation energy right.", "DFT can miss strong correlation in the 5f bands of uranium, so the real states at the Fermi level may be quite different.", "r²SCAN can give a metal moments that are too large, or that the real one lacks, and can choose the wrong order."], "caution": "The crystal's structure or ground state is in some doubt; see the notes after the results.", "structure": {"cell": {"a": 5.499, "b": 3.142, "c": 10.695}, "sites": [["U", "4c", 0.0757, 0.25, 0.1444], ["V", "4c", 0.4301, 0.25, 0.9024], ["N", "4c", 0.1699, 0.25, 0.7534], ["N", "4c", 0.2408, 0.25, 0.4919]], "relaxed_in": "r²SCAN", "starting_structure": "a measured one from the Crystallography Open Database"}, "values": {"plasma_frequency_eV": 0.94, "rms_fermi_velocity_1e5_m_per_s": 1.16, "resistivity_times_mean_free_path_1e-16_ohm_m2": 69.1, "lowest_plasma_frequency_eV": 0.8, "highest_plasma_frequency_eV": 1.07, "resistivity_times_mean_free_path_along_best_axis_1e-16_ohm_m2": 57.0, "resistivity_times_mean_free_path_along_worst_axis_1e-16_ohm_m2": 91.8}, "ground_state": {"method": "r²SCAN", "program": "dft", "energy_above_hull_meV_per_atom": 0, "magnetic_order": "antiferromagnetic", "kind_of_order_is_decided_in_this_method": false}, "notes_on_the_results": {"notes": ["The plasma frequency is 1.07 eV along a, 0.95 along b and 0.80 along c, with a root mean square of 0.94. On their own k-mesh, these sums have 0.29 states per eV and atom at the Fermi level.", "The resistivity times λ is 57.0 × 10⁻¹⁶ Ω m² along a, 66.9 along b and 91.8 along c, with a harmonic mean of 69.1.", "The remaining notes are on the crystal's structure and ground state.", "The ground state's moments on uranium are the spins alone, without the orbital moments that spin–orbit coupling brings. The real moments on uranium, and their order, may be quite different, and in many such metals they vanish.", "The magnetic order is undecided, since the lowest states are too close to rank with confidence."]}, "run_times": {"this_property": ["r²SCAN single point with band energies, 11 runs (16 atoms, 504 k-points, spin-polarised): from 4.6 min (bands at 320 k-points) to 6.7 min (bands at 558 k-points) on 16 vCPUs (AMD EPYC), summing to 62 min.", "BoltzTraP2, band interpolation and Boltzmann transport, 4 runs (16 atoms, 22 bands): from 6 s (114 irreducible k-points) to 26 s (2,233 irreducible k-points) on 4 vCPUs (AMD EPYC), summing to 47 s.", "Together these used 17 vCPU-hours."]}}